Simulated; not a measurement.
{"formula": "Na3LiAg4Cl8", "space_group": "R-3m", "property": "refractive index and optical absorption", "method": {"name": "r²SCAN by independent particles, moved to HSE06's gap, without excitons, local fields, phonons or spin–orbit coupling", "program": "dft", "known_error": "In our tests on 54 crystals with direct gaps over 1.2 eV, it missed the refractive index measured below the gap by 3% on average, while Abbe numbers were about a quarter too high, and absorption near the edge was often only half the measured."}, "notes": ["The onsets rest on HSE06's gap, which is too narrow in such halides, and leave out excitons, which lower a real edge and so take back part of that error. In our tests on five, that gap lay from 1.5 eV under the measured edge of absorption to 0.3 above it.", "The remaining notes are on the crystal's structure and ground state.", "r²SCAN puts Cu's and Ag's filled d levels too high, so such a compound's gap is typically 1 to 2 eV too narrow, and can close."], "values": {"refractive_index_at_long_wavelengths": 1.8, "electronic_permittivity": 3.25, "refractive_index_at_589_nm": 1.83, "birefringence_at_long_wavelengths": 0.002, "birefringence_at_589_nm": 0.002, "abbe_number": 39, "onset_of_direct_absorption_at_1_per_μm_eV": 4.83, "onset_above_band_gap_eV": 0.78, "onset_of_direct_absorption_at_10_per_μm_eV": 5.9, "direct_absorption_at_589_nm_per_μm": 0, "efficiency_of_an_ideal_solar_cell_0.5_μm_thick_by_direct_absorption_percent": 0.0}, "structure": {"cell": {"a": 7.854, "c": 19.014}, "sites": [["Na", "9d", 0.5, 0, 0.5], ["Li", "3b", 0, 0, 0.5], ["Ag", "3a", 0, 0, 0], ["Ag", "9e", 0.5, 0, 0], ["Cl", "6c", 0, 0, 0.2502], ["Cl", "18h", 0.1627, 0.8373, 0.5815]], "relaxed_in": "r²SCAN", "starting_structure": "a calculated one from the Alexandria database"}, "ground_state": {"method": "r²SCAN", "program": "dft", "energy_above_hull_meV_per_atom": 18, "magnetic_order": "none"}, "notes_on_the_results": {"notes": ["Every transition is moved up by 0.98 eV, which makes the least direct gap 4.05 eV, as in HSE06. That is also its band gap. The calculated cell is nearly 4 copies of a smaller one, whose bands it folds together, so the least direct gap here may be an indirect gap of that smaller cell.", "The transition across r²SCAN's least direct gap, at Γ in this cell's folded zone, is forbidden or nearly so: its Kane energy 2|p|²/m is under 0.01 eV. The first transition at that point whose mean Kane energy is 1 eV or more lies 1.65 eV higher.", "Direct absorption that is under 1 per μm, but can still matter in a thick piece, begins at the least direct gap of 4.05 eV.", "Some polarisation reaches 1 per μm at 4.73 eV, and at 4.92 eV all of them do, a spread of 0.18 eV. By axis, it is first reached at 4.91 eV across c and 4.73 eV along c.", "Up to 11 eV, the mean ε₂, smoothed by 0.1 eV, has peaks of 4.8 at 8.4 eV and 4.3 at 9.9 eV.", "The remaining notes are on the crystal's structure and ground state.", "The crystal's relaxation began in space group C2/m with 16 atoms in the primitive cell, and ended within 0.03 Å of the higher symmetry of space group R-3m."]}, "run_times": {"this_property": ["HSE06 single point with band energies (16 atoms, 16 k-points, bands at 4 k-points): 18 s on 16 vCPUs (Intel Xeon).", "r²SCAN single point with independent-particle optics (16 atoms, 48 k-points, 12-point k-mesh for the optics, 146 bands, k·p interpolation between the k-points): 1.9 min on 4 vCPUs (Intel Xeon).", "r²SCAN single point with independent-particle optics (16 atoms, 48 k-points, 1 k-point for the optics, 30 empty bands): 24 s on 4 vCPUs (Intel Xeon).", "Together these used 14 vCPU-minutes."]}}